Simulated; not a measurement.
{"material": "amorphous SiO₂/largely crystalline HfO₂ with an oxide layer of 75% P and 25% Nd", "family": "dipole layers between amorphous silica and largely crystalline hafnia", "design": {"dopant": "P", "codopant": "Nd", "share": 25}, "added_cations_1e14_per_cm2": {"Nd": 1.81, "P": 5.44}, "method": "Learned potentials made this structure. NEP89 quenched the two films, and PET-MAD relaxed them, and then, with every mass set to 25 u, melted the middle of the stack at 5000 K, held it at 3200 K for 4.5 ps, cooled it to 1400 K in 9 ps and then to 100 K, and relaxed it. r²SCAN in our DFT code at 500 eV (PAW, Γ point, dipole correction) then relaxed it for up to 12 steps, towards 0.12 eV/Å. Atoms tagged 0 stayed where the potentials put them, and those tagged 2 moved as one body. The undoped stacks' and crystalline oxides' values were calculated beforehand in our DFT code, with the same PAW files. A threshold shift is the vacuum step of a blank, which is the same stack with a layer of HfO₂, less this stack's. The learned potential is poor for open 4f shells, so it melted La in place of Nd, and only the DFT relaxation tells the two apart. There Nd is trivalent, with its 4f electrons held in the core, so their levels are left out of the gap. In trials with P alone, no chain of bonds joined the silica to the hafnia in 3 of 16 cells. The shift of such a cell is that of two separate faces with the oxide between them, and not of a bonded gate stack.", "check_against_measurements": "This method missed its check: for six elements, differences between mean shifts were 0.32 V off, where 0.25 was allowed and predicting no change gives 0.44. That supports a large change's direction, and not its size. The other quantities are unchecked. No measured shift was compared for Nd. No measured shift was compared for P.", "limits": "There is no silicon channel, gate metal or fixed charge, and the layer was put at the interface by hand. The potentials have no explicit long-range electrostatics. PET-MAD's energies favour large dipoles more than r²SCAN's do, so it probably exaggerates differences between layers. The slab's free faces can set its gap. The melt's height is fixed by an assumed volume for each oxide, which the added thickness mostly repeats.", "note": "This is one small glass. Its step scatters from glass to glass by 0.6 to 1.2 V, depending on the layer, so only the mean of many is a prediction. A state's shares are as our DFT code divides it among the atoms, and another division would give other shares.", "caution": "Some of these results are doubtful; see the notes after them.", "zero_of_the_shifts": "The blank only adds HfO₂ to HfO₂, which should shift nothing, yet its vacuum step lies 0.26 ± 0.05 V from that of the stack with no layer, for an unknown cause. So the zero of these shifts is unsure by about that much, and those from the blank were mostly more negative than the measured ones.", "threshold_shift_of_all_cells_V": {"mean": -0.706, "standard_error": 0.099, "cells": 126, "mean_from_the_stack_with_no_layer": -0.432}, "r2SCAN": {"vacuum_step_hafnia_less_silica_eV": -1.829, "slab_gap_eV": 3.962, "highest_filled_state_shares": {"O": 0.95, "Si": 0.0, "Hf": 0.02, "P": 0.03, "Nd": 0.0}, "lowest_empty_state_shares": {"O": 0.41, "Si": 0.0, "Hf": 0.59, "P": 0.0, "Nd": 0.0}, "threshold_shift_V": 0.336, "largest_force_left_eV_per_angstrom": 0.067, "dopants": {"Nd": {"effective_coordination_number": 5.26, "oxygen_bond_angstrom": 2.421, "share_of_its_oxygens_on_Si": 0.27, "share_of_its_oxygens_on_Hf": 0.45}, "P": {"effective_coordination_number": 3.87, "oxygen_bond_angstrom": 1.537, "share_of_its_oxygens_on_Si": 0.14, "share_of_its_oxygens_on_Hf": 0.55}}, "Si_O_Si_bridges": 45, "oxygens_on_one_Si": 6, "O_O_bonds": 0}, "HSE06_on_that_structure": {"vacuum_step_hafnia_less_silica_eV": -1.944, "slab_gap_eV": 5.062}, "structure_from_the_learned_potentials": {"cell_angstrom": [10.5, 10.5, 30.0], "elements": "O Si Si O O Si Si O O Si O O Si O O O O O Si O O O O O O O O O Si O O Si O O O Si Si O O O Si O O O Si O O Si O O Si Si Si O Si O O O O Si O O Si Si Si O Si Si O O O O Hf Hf O Hf Hf O O O Hf Hf O O O O O O O O O O Hf O O O Hf Hf Hf O O O O O O Hf O Hf O O O O O O O O O Hf Hf Hf O O O Hf O O O Hf O O Hf Hf Hf O O Hf O O Hf O O Hf O Hf P O O P O O O Nd O O O O P O O O Nd O O P O P P O O O", "tags": "10001011111010010011000010101010111011110000100001011100011010100010011012111211221212221212222112122111222112121122222121111112121121222211112211111111111111111111111111", "positions_angstrom": [[10.277, 0.117, 9.88], [2.773, 7.508, 6.052], [5.548, 6.995, 6.856], [3.584, 1.217, 7.797], [2.517, 2.196, 10.181], [3.217, 6.475, 8.562], [10.217, 5.094, 10.609], [2.44, 3.267, 12.768], [3.87, 0.034, 10.429], [4.638, 9.726, 11.637], [7.676, 2.66, 9.107], [2.497, 7.604, 7.652], [1.628, 2.718, 11.451], [8.548, 8.969, 5.894], [0.393, 4.509, 6.631], [0.329, 9.228, 12.075], [6.854, 7.806, 7.368], [10.115, 5.268, 8.994], [3.731, 1.384, 9.47], [4.724, 8.194, 11.176], [9.142, 8.653, 8.464], [6.147, 5.694, 6.094], [2.276, 0.732, 5.665], [8.913, 0.657, 7.431], [1.663, 0.896, 16.555], [10.33, 0.14, 5.287], [0.653, 1.479, 11.921], [8.212, 4.478, 7.338], [10.291, 0.154, 11.52], [4.796, 1.503, 5.515], [8.885, 4.418, 11.214], [2.027, 4.667, 6.584], [3.166, 6.346, 10.145], [8.774, 0.223, 12.083], [5.096, 2.191, 9.785], [0.05, 9.358, 8.885], [6.164, 3.308, 9.347], [3.845, 9.603, 13.147], [6.064, 10.421, 11.964], [0.876, 4.021, 10.901], [6.69, 4.342, 6.795], [7.545, 0.778, 5.171], [4.416, 7.71, 5.9], [2.776, 3.269, 6.175], [7.382, 0.687, 11.413], [5.593, 3.934, 7.937], [2.401, 5.958, 5.616], [9.656, 5.201, 7.446], [9.346, 6.672, 6.835], [7.297, 2.26, 11.815], [8.824, 0.057, 5.899], [2.608, 3.17, 14.379], [0.878, 7.884, 11.323], [0.96, 8.328, 9.748], [1.202, 10.078, 5.992], [2.55, 5.073, 8.072], [4.798, 6.534, 8.216], [10.468, 6.539, 11.3], [6.366, 4.33, 10.608], [6.364, 1.635, 5.928], [3.791, 4.01, 15.141], [6.475, 1.238, 7.51], [7.481, 3.866, 11.718], [3.366, 1.736, 6.282], [7.773, 1.135, 8.493], [0.888, 9.844, 7.582], [3.69, 6.962, 11.551], [8.456, 7.984, 7.16], [6.737, 3.186, 5.683], [4.396, 6.02, 12.613], [7.49, 0.265, 9.823], [1.851, 8.677, 5.399], [4.688, 3.19, 20.71], [4.578, 2.172, 24.403], [4.051, 1.552, 16.655], [7.815, 3.304, 20.716], [1.416, 6.923, 21.032], [2.827, 1.024, 24.828], [2.675, 8.387, 20.486], [7.992, 9.467, 18.901], [2.825, 10.09, 23.3], [6.33, 10.088, 23.298], [1.049, 5.876, 19.334], [4.578, 3.425, 22.822], [4.73, 4.524, 19.197], [6.33, 8.716, 24.768], [9.828, 8.714, 24.78], [8.089, 8.677, 22.817], [10.004, 4.355, 17.656], [2.826, 6.276, 24.829], [7.64, 6.84, 19.824], [4.578, 0.701, 23.013], [9.825, 4.835, 23.304], [8.077, 5.953, 23.009], [6.329, 1.023, 24.826], [0.528, 2.068, 19.289], [8.228, 8.538, 20.779], [4.577, 7.423, 24.4], [9.402, 5.774, 19.269], [1.07, 8.677, 22.817], [8.08, 3.427, 22.82], [8.007, 1.68, 19.418], [6.293, 3.122, 16.874], [4.897, 2.032, 19.004], [1.077, 0.704, 23.011], [2.824, 4.836, 23.307], [4.576, 5.95, 23.014], [1.474, 3.747, 20.081], [6.349, 4.57, 21.193], [6.329, 3.465, 24.775], [9.429, 1.741, 17.238], [8.08, 0.704, 23.008], [4.438, 9.772, 19.344], [9.62, 10.085, 20.934], [1.076, 3.426, 22.824], [2.823, 8.716, 24.768], [6.327, 6.275, 24.827], [8.08, 2.171, 24.402], [6.327, 4.837, 23.304], [4.465, 3.446, 17.408], [4.579, 8.675, 22.817], [1.322, 3.469, 15.333], [2.553, 5.205, 21.226], [6.131, 0.529, 19.51], [9.746, 4.306, 20.803], [6.602, 9.784, 21.096], [6.256, 1.958, 21.102], [8.079, 7.423, 24.4], [2.897, 1.516, 14.465], [9.823, 3.463, 24.778], [0.731, 2.737, 17.105], [9.711, 0.622, 19.136], [1.074, 7.424, 24.401], [2.819, 2.591, 20.798], [9.824, 6.271, 24.829], [9.828, 10.085, 23.302], [9.827, 1.02, 24.829], [1.075, 5.952, 23.013], [5.987, 6.053, 18.736], [7.698, 4.499, 18.853], [2.277, 3.72, 18.096], [8.206, 3.374, 16.987], [2.827, 3.466, 24.779], [1.077, 2.17, 24.406], [4.043, 8.822, 14.508], [6.452, 10.322, 17.347], [2.274, 7.596, 12.064], [10.026, 8.495, 17.119], [3.477, 9.868, 15.591], [4.83, 7.323, 19.752], [0.029, 9.59, 18.061], [5.381, 5.889, 14.632], [8.788, 3.224, 15.007], [7.65, 5.232, 15.631], [6.651, 7.752, 17.493], [4.807, 5.634, 17.025], [3.01, 0.839, 15.856], [0.535, 8.105, 16.09], [8.606, 9.054, 16.53], [9.611, 7.257, 17.908], [2.169, 6.424, 16.767], [7.305, 4.471, 13.272], [9.936, 7.189, 20.86], [7.322, 9.103, 17.498], [5.482, 8.436, 14.685], [8.494, 4.643, 14.444], [3.787, 8.405, 19.386], [9.627, 5.425, 13.946], [3.197, 7.576, 14.826], [3.1, 7.997, 18.073]]}, "structure_after_r2SCAN": {"cell_angstrom": [10.5, 10.5, 30.0], "elements": "O Si Si O O Si Si O O Si O O Si O O O O O Si O O O O O O O O O Si O O Si O O O Si Si O O O Si O O O Si O O Si O O Si Si Si O Si O O O O Si O O Si Si Si O Si Si O O O O Hf Hf O Hf Hf O O O Hf Hf O O O O O O O O O O Hf O O O Hf Hf Hf O O O O O O Hf O Hf O O O O O O O O O Hf Hf Hf O O O Hf O O O Hf O O Hf Hf Hf O O Hf O O Hf O O Hf O Hf P O O P O O O Nd O O O O P O O O Nd O O P O P P O O O", "tags": "10001011111010010011000010101010111011110000100001011100011010100010011012111211221212221212222112122111222112121122222121111112121121222211112211111111111111111111111111", "positions_angstrom": [[10.267, 0.112, 9.881], [2.773, 7.508, 6.052], [5.548, 6.995, 6.856], [3.584, 1.217, 7.797], [2.423, 2.116, 10.003], [3.217, 6.475, 8.562], [10.179, 5.073, 10.592], [2.593, 3.306, 12.406], [3.882, 0.004, 10.324], [4.642, 9.727, 11.535], [7.659, 2.659, 9.109], [2.497, 7.604, 7.652], [1.604, 2.655, 11.286], [8.548, 8.969, 5.894], [0.393, 4.509, 6.631], [0.253, 9.184, 12.064], [6.854, 7.806, 7.368], [10.115, 5.268, 8.994], [3.727, 1.37, 9.422], [4.734, 8.179, 11.126], [9.142, 8.653, 8.464], [6.147, 5.694, 6.094], [2.276, 0.732, 5.665], [8.913, 0.657, 7.431], [1.481, 0.985, 16.101], [10.33, 0.14, 5.287], [0.708, 1.424, 11.907], [8.212, 4.478, 7.338], [10.28, 0.137, 11.519], [4.796, 1.503, 5.515], [8.82, 4.467, 11.197], [2.027, 4.667, 6.584], [3.115, 6.341, 10.129], [8.769, 0.284, 12.086], [5.06, 2.202, 9.798], [0.05, 9.358, 8.885], [6.139, 3.299, 9.338], [3.752, 9.674, 12.967], [6.05, 10.429, 11.92], [0.745, 3.905, 10.816], [6.69, 4.342, 6.795], [7.545, 0.778, 5.171], [4.416, 7.71, 5.9], [2.776, 3.269, 6.175], [7.371, 0.721, 11.411], [5.593, 3.934, 7.937], [2.401, 5.958, 5.616], [9.656, 5.201, 7.446], [9.346, 6.672, 6.835], [7.251, 2.296, 11.815], [8.824, 0.057, 5.899], [2.654, 3.221, 14.004], [0.86, 7.868, 11.308], [0.951, 8.32, 9.742], [1.202, 10.078, 5.992], [2.55, 5.073, 8.072], [4.798, 6.534, 8.216], [10.507, 6.49, 11.298], [6.318, 4.352, 10.569], [6.364, 1.635, 5.928], [3.785, 4.053, 14.825], [6.475, 1.238, 7.51], [7.418, 3.906, 11.685], [3.366, 1.736, 6.282], [7.773, 1.135, 8.493], [0.888, 9.844, 7.582], [3.672, 6.968, 11.502], [8.456, 7.984, 7.16], [6.737, 3.186, 5.683], [4.368, 5.977, 12.504], [7.495, 0.278, 9.827], [1.851, 8.677, 5.399], [4.554, 3.29, 20.18], [4.43, 2.305, 23.838], [3.858, 1.621, 16.366], [7.678, 3.435, 20.186], [1.27, 7.08, 20.472], [2.678, 1.156, 24.262], [2.546, 8.573, 20.014], [7.836, 9.617, 18.342], [2.676, 10.222, 22.735], [6.182, 10.22, 22.733], [0.912, 6.062, 18.742], [4.429, 3.558, 22.256], [4.564, 4.641, 18.71], [6.181, 8.848, 24.203], [9.68, 8.847, 24.214], [7.94, 8.81, 22.251], [9.846, 4.372, 17.314], [2.677, 6.409, 24.263], [7.492, 6.974, 19.319], [4.429, 0.833, 22.447], [9.677, 4.967, 22.739], [7.929, 6.085, 22.443], [6.18, 1.156, 24.261], [0.395, 2.174, 18.75], [8.093, 8.685, 20.222], [4.429, 7.555, 23.835], [9.254, 5.906, 18.745], [0.921, 8.809, 22.251], [7.932, 3.56, 22.254], [7.88, 1.924, 18.707], [6.13, 3.188, 16.363], [4.788, 2.146, 18.525], [0.928, 0.836, 22.446], [2.676, 4.968, 22.741], [4.428, 6.082, 22.448], [1.319, 3.885, 19.473], [6.209, 4.707, 20.643], [6.181, 3.597, 24.209], [9.349, 1.71, 16.682], [7.931, 0.836, 22.443], [4.308, 9.916, 18.811], [9.461, 10.242, 20.377], [0.928, 3.558, 22.259], [2.675, 8.848, 24.203], [6.179, 6.407, 24.262], [7.931, 2.303, 23.837], [6.179, 4.969, 22.738], [4.314, 3.554, 16.92], [4.43, 8.808, 22.251], [1.276, 3.553, 14.795], [2.374, 5.353, 20.658], [6.006, 0.638, 18.944], [9.614, 4.473, 20.309], [6.464, 9.928, 20.535], [6.186, 2.072, 20.558], [7.931, 7.555, 23.834], [2.898, 1.558, 14.111], [9.675, 3.595, 24.213], [0.541, 2.862, 16.507], [9.604, 0.725, 18.533], [0.926, 7.556, 23.836], [2.667, 2.751, 20.21], [9.676, 6.404, 24.264], [9.679, 10.217, 22.737], [9.679, 1.152, 24.264], [0.927, 6.084, 22.448], [5.832, 6.18, 18.301], [7.519, 4.628, 18.394], [2.11, 3.882, 17.498], [8.011, 3.319, 16.752], [2.679, 3.598, 24.214], [0.928, 2.302, 23.841], [3.967, 8.887, 14.308], [6.316, 10.435, 16.758], [2.274, 7.629, 12.031], [9.872, 8.544, 16.57], [3.357, 9.924, 15.36], [4.692, 7.48, 19.29], [-0.127, 9.617, 17.542], [5.401, 6.05, 14.445], [8.833, 3.416, 14.823], [7.538, 5.334, 15.522], [6.496, 7.866, 17.002], [4.608, 5.792, 16.615], [2.874, 0.903, 15.513], [0.407, 8.13, 15.583], [8.461, 9.134, 15.969], [9.379, 7.325, 17.342], [2.074, 6.489, 16.378], [7.215, 4.586, 13.198], [9.798, 7.353, 20.296], [7.174, 9.211, 16.937], [5.417, 8.531, 14.454], [8.418, 4.833, 14.337], [3.648, 8.554, 18.901], [9.47, 5.721, 13.852], [3.164, 7.619, 14.594], [2.946, 8.12, 17.621]]}, "notes_on_the_results": {"known_limit": "Where our DFT code holds a lanthanide's 4f shell in the core, it uses pslibrary's PAW files with an added f projector. That projector was set by agreement with VASP, so a repeat in VASP isn't wholly independent. "}, "run_times": ["melt and quench of 2 cells with the learned potential PET-MAD, 64 runs (170 atoms): 2,519 to 5,143 s each on 4 vCPUs (AMD EPYC, Intel Xeon).", "r²SCAN relaxation in our DFT code, 127 runs (170 atoms): 147 to 1,183 s each on 16 vCPUs (AMD EPYC, Intel Xeon).", "HSE06 single point in our DFT code, 4 runs (170 atoms): 701 to 963 s each on 16 vCPUs (Intel Xeon).", "r²SCAN relaxation in our DFT code (170 atoms): 905 s on 16 vCPUs (Intel Xeon)."]}